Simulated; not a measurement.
{"formula": "V2C", "space_group": "Pbcn", "property": "Raman spectrum", "method": {"name": "harmonic modes at Γ, from force constants by perturbation theory in r²SCAN", "program": "The DFT code, with our own scripts for the modes and their symmetries", "known_error": "In our tests on 8 metals, half of 23 measured Raman lines were met within 2.1%, but three were 13 to 15% off."}, "notes": ["Only a few kinds of bond are examined in naming a mode's motion, so it may also stretch others.", "The lines' areas aren't calculated.", "The k-points can move a metal's low modes far: in our tests a denser mesh raised one by half in one metal, and made a large imaginary one real in another.", "The remaining notes are on the crystal's structure and ground state.", "A real form can lie above another if it is made at high pressure or temperature. DFT can also misrank two forms, as r²SCAN puts rutile above anatase, and hcp Co above bcc."], "caution": "Some of these results are doubtful; see the notes after them.", "values": {"lines_allowed_by_symmetry": 18, "strongest_line_cm-1": null, "strongest_line_percent_of_area": null, "strongest_line_efficiency_1e-9_per_cm_per_sr": null, "total_efficiency_1e-9_per_cm_per_sr": null, "lines": [{"frequency_cm-1": 173, "symmetry": "B3g", "kinetic_energy_and_motion": "V 98%"}, {"frequency_cm-1": 211, "symmetry": "Ag", "kinetic_energy_and_motion": "V 96%"}, {"frequency_cm-1": 224, "symmetry": "B2g", "kinetic_energy_and_motion": "V 97%"}, {"frequency_cm-1": 232, "symmetry": "Ag", "kinetic_energy_and_motion": "V 98%"}, {"frequency_cm-1": 233, "symmetry": "B1g", "kinetic_energy_and_motion": "V 95%"}, {"frequency_cm-1": 268, "symmetry": "B1g", "kinetic_energy_and_motion": "V 97%"}, {"frequency_cm-1": 277, "symmetry": "B2g", "kinetic_energy_and_motion": "V 99%"}, {"frequency_cm-1": 286, "symmetry": "B3g", "kinetic_energy_and_motion": "V 96%"}, {"frequency_cm-1": 299, "symmetry": "Ag", "kinetic_energy_and_motion": "V 92%"}, {"frequency_cm-1": 307, "symmetry": "B3g", "kinetic_energy_and_motion": "V 94%"}, {"frequency_cm-1": 326, "symmetry": "B1g", "kinetic_energy_and_motion": "V 87%"}, {"frequency_cm-1": 423, "symmetry": "B2g", "kinetic_energy_and_motion": "V 99%"}, {"frequency_cm-1": 659, "symmetry": "Ag", "kinetic_energy_and_motion": "C 86%; stretches V–C"}, {"frequency_cm-1": 661, "symmetry": "B1g", "kinetic_energy_and_motion": "C 88%; stretches V–C"}, {"frequency_cm-1": 668, "symmetry": "B3g", "kinetic_energy_and_motion": "C 89%; stretches V–C"}, {"frequency_cm-1": 687, "symmetry": "B2g", "kinetic_energy_and_motion": "C 95%; stretches V–C"}, {"frequency_cm-1": 717, "symmetry": "B1g", "kinetic_energy_and_motion": "C 91%; stretches V–C"}, {"frequency_cm-1": 742, "symmetry": "B3g", "kinetic_energy_and_motion": "C 99%; stretches V–C"}], "optical_modes_by_where_symmetry_allows_them": {"Raman": "4Ag + 5B1g + 4B2g + 5B3g", "infrared": "4B1u + 3B2u + 4B3u", "neither Raman nor infrared": "4Au"}}, "structure": {"cell": {"a": 4.511, "b": 5.738, "c": 5.002}, "sites": [["V", "8d", 0.2427, 0.1169, 0.0758], ["C", "4c", 0, 0.3746, 0.25]], "relaxed_in": "r²SCAN", "starting_structure": "a measured one from the Crystallography Open Database"}, "ground_state": {"method": "r²SCAN", "program": "dft", "energy_above_hull_meV_per_atom": 9, "magnetic_order": "none"}, "notes_on_the_results": {"notes": ["In r²SCAN the crystal has no gap, so any laser would be in resonance.", "A separate calculation of its harmonic spectrum, by frozen waves, found no imaginary mode at its own wavevectors.", "The remaining notes are on the crystal's structure and ground state.", "The crystal lies 9 meV per atom above another structure of this formula, one built by analogy with a form of Nb₂C, in space group Pnma."]}, "run_times": {"this_property": ["r²SCAN DFPT Γ-point phonons with their ground state (12 atoms, 672 k-points): 7.5 min on 16 vCPUs (AMD EPYC)."]}}